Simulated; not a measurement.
{"formula": "Y8PtP3Se4", "space_group": "R-3m", "property": "electric field gradients and quadrupole couplings", "method": {"name": "r²SCAN", "program": "dft", "known_error": "In our tests on 74 crystals, 83 quadrupole couplings of various elements lay typically 10% from the measured ones, and within 25% four times in five, though small ones can be far off."}, "notes": ["The gradients are for atoms at rest. Vzz is the tensor's principal value of largest size. A site's number counts its element's sites in the structure's order.", "Spin–orbit coupling is left out, which can move the gradients at and beside Pt. In our tests it moved some heavy elements' by next to nothing, and Bi's in Bi₂Se₃ by over half."], "caution": "Some of these results are doubtful; see the notes after them.", "values": {"sites": {"Y1": {"Vzz_1e21_V_per_m2": 0.53, "asymmetry": 0.0}, "Y2": {"Vzz_1e21_V_per_m2": -0.4, "asymmetry": 0.38}, "Pt": {"Vzz_1e21_V_per_m2": null}, "P": {"Vzz_1e21_V_per_m2": 0.42, "asymmetry": 0.46, "Vzz_axis": "at 66° to its shortest bond (to Y)"}, "Se1": {"Vzz_1e21_V_per_m2": 0.13, "asymmetry": 0.0}, "Se2": {"Vzz_1e21_V_per_m2": -2.08, "asymmetry": 0.49}}}, "structure": {"cell": {"a": 8.091, "c": 20.094}, "sites": [["Y", "6c", 0, 0, 0.2571], ["Y", "18h", 0.1663, 0.8337, 0.5891], ["Pt", "3a", 0, 0, 0], ["P", "9e", 0.5, 0, 0], ["Se", "3b", 0, 0, 0.5], ["Se", "9d", 0.5, 0, 0.5]], "relaxed_in": "r²SCAN", "starting_structure": "a calculated one from the Alexandria database"}, "ground_state": {"method": "r²SCAN", "program": "dft", "energy_above_hull_meV_per_atom": 40, "magnetic_order": "none"}, "notes_on_the_results": {"notes": ["In 10²¹ V/m², Vzz comes out as −8.76 (asymmetry 0.00) at Pt. That isn't given as a value, since it's what is left of large parts that cancel, on which our codes have disagreed.", "At P, a coarser mesh of k-points changes the gradient by 7%.", "By Löwdin's projections, P's p orbital along the axis of Vzz holds 1.38 electrons, and the two across it 1.36 each on average. These counts move charge from anions to cations, so they compare only between sites with like neighbours, and to about 0.03 electron. In our tests an imbalance of under 0.2 electron followed the gradient poorly.", "At Y1, Y2, Se1 and Se2, a coarser mesh of k-points may change the gradient by up to a quarter, or by 0.04 × 10²¹ V/m² where it is small."]}, "run_times": {"this_property": ["r²SCAN single point with electric field gradients (16 atoms, 8×8×8 k-mesh): 18 s on 16 vCPUs (AMD EPYC).", "r²SCAN single point with electric field gradients (16 atoms, 6×6×6 k-mesh): 30 s on 4 vCPUs (AMD EPYC).", "r²SCAN single point (16 atoms, 700 k-points): 28 s on 16 vCPUs (AMD EPYC).", "Together these used 14 vCPU-minutes."]}}